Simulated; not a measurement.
{"formula": "CaLaNi6Pd2B2", "space_group": "P6/mmm", "property": "relaxed structure and formation energy", "method": {"name": "r²SCAN", "program": "dft", "known_error": "On alloys and other crystals with few anions or none in our tests, it missed measured formation enthalpies by 0.05 eV per atom and volumes by 1.5% on average. Its competing phases and elements may have used any of our builds. Put on one zero, their energies agreed within 0.13 meV per atom in nine of ten, but about one magnetic run in fifty ended in another state."}, "notes": ["A learned potential took the relaxation's first steps, and DFT finished it. No distortion of lower symmetry was looked for, except any that an order of spins or orbitals brings, so the crystal may be unstable against one.", "The hull is built from a list of measured and predicted phases of these elements, in the same method. Most of those were relaxed by a learned potential and then loosely by DFT, which in a few left the potential's cell as it was.", "In our tests the cohesive energies of 22 transition metals missed by 0.4 eV per atom on average, and a compound carries its elements' errors in proportion.", "The states at the Fermi level are averaged over about 0.1 eV.", "Our list of phases has no other structure of this formula, so none was compared."], "values": {"formation_energy_eV_per_atom": -0.433, "energy_above_hull_meV_per_atom": 42, "cohesive_energy_eV_per_atom": 4.98, "band_gap_eV": 0.0, "states_at_fermi_level_per_eV_per_atom": 0.34, "unenhanced_sommerfeld_coefficient_mJ_per_K2_per_mol_of_atoms": 0.81, "density_g_per_cm3": 7.87, "volume_Å3_per_atom": 13.47, "magnetic_order": "none", "dimensions_of_bonding": 3, "is_polar": false, "nearest_neighbours_Å": {"Ni–B": 2.02, "Ni–Pd": 2.63, "La–Ni": 2.91, "Ca–Pd": 2.96}, "neighbours": {"Ca": "6 Pd at 2.96 Å, 12 Ni at 3.36 Å and 2 La at 3.55 Å", "La": "12 Ni at 2.91 Å, 6 B at 2.96 Å and 2 Ca at 3.55 Å", "Ni": "2 B at 2.02 Å (94° apart), 5 Ni (4 at 2.56 and 1 at 2.76 Å), 2 Pd at 2.63 Å, 2 La at 2.91 Å and 2 Ca at 3.36 Å", "Pd": "6 Ni at 2.63 Å, 3 Ca at 2.96 Å and 3 Pd at 2.96 Å", "B": "6 Ni at 2.02 Å and 3 La at 2.96 Å [BNi₆La₃ tricapped trigonal prism]"}, "lowest_mixture_of_other_formulas": [{"formula": "CaLaNi8B2", "space_group": "P6/mmm", "share_of_atoms": 0.5, "formation_energy_eV_per_atom": -0.375, "structure_is_from": "OQMD"}, {"formula": "LaNi12B6", "space_group": "Cmc2_1", "share_of_atoms": 0.264, "formation_energy_eV_per_atom": -0.407, "structure_is_from": "the Materials Project"}, {"formula": "CaPd2", "space_group": "Fd-3m", "share_of_atoms": 0.125, "formation_energy_eV_per_atom": -0.716, "structure_is_from": "the Materials Project"}, {"formula": "LaPd3", "space_group": "Pm-3m", "share_of_atoms": 0.111, "formation_energy_eV_per_atom": -0.82, "structure_is_from": "the Materials Project"}], "energy_above_that_mixture_meV_per_atom": 42}, "structure": {"cell": {"a": 5.125, "c": 7.104}, "sites": [["Ca", "1a", 0, 0, 0], ["La", "1b", 0, 0, 0.5], ["Ni", "6i", 0.5, 0, 0.3054], ["Pd", "2c", "1/3", "2/3", 0], ["B", "2d", "1/3", "2/3", 0.5]], "relaxed_in": "r²SCAN", "before_relaxation": {"source": "a calculated one from the Open Quantum Materials Database", "space_group": "P6/mmm", "cell": {"a": 5.165, "c": 7.186}, "sites": [["Ca", "1a", 0, 0, 0], ["La", "1b", 0, 0, 0.5], ["Ni", "6i", 0.5, 0, 0.3061], ["Pd", "2c", "1/3", "2/3", 0], ["B", "2d", "1/3", "2/3", 0.5]]}}, "notes_on_the_results": {"notes": ["The formation energy is relative to fcc Ca, double hcp La, ferromagnetic fcc Ni, fcc Pd (ferromagnetic in r²SCAN, unlike the real metal; the moments lower that metal by about 10 meV per Pd atom) and α-rhombohedral B.", "No lower state came from starting with parallel spins."]}, "run_times": {"relaxation_and_ground_state": ["The learned potential PET-OMat, first guess at the structure, which DFT may not use (12 atoms): 8 s on 4 vCPUs (Intel Xeon).", "r²SCAN single point, 5 runs (12 atoms): from 7 s (245 k-points, light settings) to 23 s (100 k-points, spin-polarised) on 4 vCPUs, summing to 63 s.", "r²SCAN relaxation (12 atoms, 384 k-points, 5 steps): 9 s on 16 vCPUs (AMD EPYC).", "r²SCAN single point with band energies (12 atoms, 384 k-points, bands at 146 k-points): 9 s on 16 vCPUs (AMD EPYC).", "Together these used 9.5 vCPU-minutes."]}}